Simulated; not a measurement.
{"formula": "YZn3N3", "space_group": "P6_3/mmc", "property": "electric field gradients and quadrupole couplings", "method": {"name": "r²SCAN", "program": "dft", "known_error": "In our tests on 74 crystals, 83 quadrupole couplings of various elements lay typically 10% from the measured ones, and within 25% four times in five, though small ones can be far off."}, "notes": ["The gradients are for atoms at rest. Vzz is the tensor's principal value of largest size. A coupling is the size of eQVzz/h, for the isotope's tabulated quadrupole moment Q (Stone, IAEA, INDC(NDS)-0833, 2021). A site's number counts its element's sites in the structure's order."], "values": {"sites": {"Y": {"Vzz_1e21_V_per_m2": 0.8, "asymmetry": 0.0}, "Zn1": {"Vzz_1e21_V_per_m2": 18.4, "asymmetry": 0.0, "isotope": "67Zn", "quadrupole_coupling_size_MHz": 54.4, "highest_NQR_line_MHz": 16.3}, "Zn2": {"Vzz_1e21_V_per_m2": -3.5, "asymmetry": 0.0, "isotope": "67Zn", "quadrupole_coupling_size_MHz": 10.3, "highest_NQR_line_MHz": 3.1}, "N1": {"Vzz_1e21_V_per_m2": 2.78, "asymmetry": 0.0, "Vzz_axis": "along c (towards a neighbouring Zn)", "isotope": "14N", "quadrupole_coupling_size_MHz": 1.37, "highest_NQR_line_MHz": 1.03}, "N2": {"Vzz_1e21_V_per_m2": -0.98, "asymmetry": 0.0, "Vzz_axis": "along c", "isotope": "14N", "quadrupole_coupling_size_MHz": 0.483, "highest_NQR_line_MHz": 0.362}}}, "structure": {"cell": {"a": 3.4, "c": 17.219}, "sites": [["Y", "2a", 0, 0, 0], ["Zn", "2c", "1/3", "2/3", 0.25], ["Zn", "4f", "1/3", "2/3", 0.6329], ["N", "2d", "1/3", "2/3", 0.75], ["N", "4f", "1/3", "2/3", 0.0803]], "relaxed_in": "r²SCAN", "starting_structure": "a guess, made by putting other elements into a structure that a learned potential had relaxed, and scaling its cell"}, "ground_state": {"method": "r²SCAN", "program": "dft", "energy_above_hull_meV_per_atom": 0, "magnetic_order": "none"}, "notes_on_the_results": {"notes": ["By Löwdin's projections, N1's p orbital along the axis of Vzz holds 1.58 electrons, and the two across it 1.67 each on average; N2's p orbital along the axis of Vzz holds 1.54 electrons, and the two across it 1.51 each on average. These counts move charge from anions to cations, so they compare only between sites with like neighbours, and to about 0.03 electron. So small an imbalance says little about the gradient.", "The remaining notes are on the crystal's structure and ground state.", "At its size, the gap in r²SCAN is typically 20 to 40% too narrow, by our tests, and can be under half the real one."]}, "run_times": {"this_property": ["r²SCAN single point with electric field gradients (14 atoms, 363 k-points): 6 s on 4 vCPUs (AMD EPYC).", "r²SCAN single point (14 atoms, 363 k-points): 15 s on 4 vCPUs (Intel Xeon).", "Together these used 84 vCPU-seconds."]}}